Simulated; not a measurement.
{"formula": "CsMnCl3·2H2O", "space_group": "Pcca", "property": "refractive index and optical absorption", "method": {"name": "r²SCAN+U by independent particles, moved to HSE06's gap, without excitons, local fields, phonons or spin–orbit coupling", "program": "dft", "known_error": "We have no test on magnets, and in our tests on 54 other crystals with direct gaps over 1.2 eV, it missed the refractive index measured below the gap by 3% on average."}, "notes": ["In a magnet one shift for all transitions is crude, and those within an ion's own shell, which colour many such crystals, are missing.", "The onsets share the error of HSE06's gap. We have no test on such salts of divalent manganese, and in our tests on ten ionic halides without moments, to which it gave 4 to 6 eV, HSE06 was 1.1 to 2.6 eV narrower than the measured band gap.", "The remaining notes are on the crystal's structure and ground state.", "In our tests on five chlorides and bromides, the gap in r²SCAN with a U was up to 1.5 eV too narrow.", "r²SCAN+U can choose the wrong magnetic order, or give one to a crystal that really has none."], "values": {"refractive_index_at_long_wavelengths": 1.64, "electronic_permittivity": 2.7, "refractive_index_at_589_nm": 1.66, "refractive_index_at_589_nm_by_polarisation": {"along a": 1.7, "along b": 1.63, "along c": 1.66}, "birefringence_at_long_wavelengths": 0.061, "birefringence_at_589_nm": 0.064, "abbe_number": 48, "onset_of_direct_absorption_at_1_per_μm_eV": 5.85, "onset_above_band_gap_eV": 0.31, "onset_of_direct_absorption_at_10_per_μm_eV": 5.96, "direct_absorption_at_589_nm_per_μm": 0, "efficiency_of_an_ideal_solar_cell_0.5_μm_thick_by_direct_absorption_percent": 0.0}, "structure": {"cell": {"a": 9.053, "b": 7.314, "c": 11.481}, "sites": [["Cs", "4d", 0.25, 0, 0.1482], ["Mn", "4c", 0, 0.4711, 0.25], ["O", "8f", 0.0705, 0.312, 0.87], ["H", "8f", 0.0227, 0.3069, 0.9462], ["H", "8f", 0.1766, 0.3016, 0.8847], ["Cl", "4e", 0.25, 0.5, 0.1499], ["Cl", "8f", 0.0896, 0.2268, 0.3915]], "relaxed_in": "r²SCAN+U (U = 1.7 eV on Mn)", "starting_structure": "a measured one from the Crystallography Open Database"}, "ground_state": {"method": "r²SCAN+U", "program": "dft", "energy_above_hull_meV_per_atom": 0, "magnetic_order": "antiferromagnetic"}, "notes_on_the_results": {"notes": ["Every transition is moved up by 0.78 eV, which makes the least direct gap 5.56 eV, as in HSE06. That is also its band gap, to within 0.02 eV.", "The transition across r²SCAN+U's least direct gap, at Γ, is weak: its Kane energy 2|p|²/m is 0.10 eV, as a mean over polarisations (0.05 along a, 0.00 along b and 0.24 along c). That is summed over the 2 transitions within about 0.03 eV of the lowest. The first transition at that point whose mean Kane energy is 1 eV or more lies 1.05 eV higher.", "The polarisations' onsets lie close together: their spread, from where one reaches 1 per μm to where all do, is 0.03 eV.", "Up to 13 eV, the mean ε₂, smoothed by 0.1 eV, has peaks of 0.41 at 6.0 eV, 2.1 at 7.9 eV, 3.4 at 9.3 eV and 3.3 at 10.4 eV."]}, "run_times": {"this_property": ["HSE06 single point with band energies (44 atoms, 8 k-points, bands at 4 k-points, spin-polarised): 52 s on 32 vCPUs (AMD EPYC).", "r²SCAN+U single point with independent-particle optics (44 atoms, 60 k-points, 294 bands, k·p interpolation between the k-points, spin-polarised): 4.0 min on 16 vCPUs (AMD EPYC).", "r²SCAN+U single point with independent-particle optics (44 atoms, 60 k-points, 1 k-point for the optics, 112 empty bands, spin-polarised): 2.1 min on 16 vCPUs (AMD EPYC).", "Together these used 2.1 vCPU-hours."]}}